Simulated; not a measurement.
{"formula": "Na3Sc3UTe8", "space_group": "R-3m", "property": "magnetic ground state among collinear orders", "method": {"name": "r²SCAN+rVV10", "program": "dft", "known_error": "On compounds of Ce, Yb and the actinides in our tests, it told rightly whether a magnet has a net moment or is an antiferromagnet in 29 of 41, and gave moments to 30 of 43 that have no magnetic order. Its competing phases and elements may have used any of our builds. Put on one zero, their energies agreed within 0.13 meV per atom in nine of ten, but about one magnetic run in fifty ended in another state."}, "notes": ["The moments are spins alone, and a site's is that within a sphere whose radius is about 0.4 of its atom's shortest bond.", "A label such as Te2 counts that element's sites, in the structure's order.", "A partly filled 5f shell has several states in r²SCAN, and a calculation can end in one that is up to 0.1 eV per atom above the lowest, with another gap and another ranking of the magnetic orders.", "The moments on uranium are the spins alone, without the orbital moment, which opposes the spin and is usually as large or larger. The real moments on uranium, and their order, may be quite different, or they may vanish.", "Spin–orbit coupling, which is left out, splits the 5f bands of uranium, and may change the band gap markedly."], "caution": "Some of these results are doubtful; see the notes after them.", "structure": {"cell": {"a": 8.475, "c": 22.121}, "sites": [["Na", "9d", 0.5, 0, 0.5], ["Sc", "9e", 0.5, 0, 0], ["U", "3a", 0, 0, 0], ["Te", "6c", 0, 0, 0.2588], ["Te", "18h", 0.1593, 0.8407, 0.5899]], "relaxed_in": "r²SCAN+rVV10", "starting_structure": "a calculated one from the Alexandria database"}, "values": {"magnetic_order": "antiferromagnetic", "kind_of_order_is_decided_in_this_method": true, "net_moment_μB_per_formula_unit": 0.0, "site_moments_μB": {"U": [2.15, -2.15], "Te2": [0.03, -0.03]}, "list_of_orders": [{"order": "spins opposed in none of the U–U pairs at 8.45 Å and all at 8.86 Å", "energy_meV_per_magnetic_atom": -0.8}, {"order": "parallel spins", "energy_meV_per_magnetic_atom": 0}, {"order": "the ground state's order (spins opposed in 2/3 of the U–U pairs at 8.45 Å and 1/3 at 8.86 Å)", "energy_meV_per_magnetic_atom": 4.8}, {"order": "spins opposed in 1/3 of the U–U pairs at 8.45 Å and 1/6 at 8.86 Å", "energy_meV_per_magnetic_atom": 13.9}]}, "ground_state": {"method": "r²SCAN+rVV10", "program": "dft", "energy_above_hull_meV_per_atom": 31}, "notes_on_the_results": {"notes": ["By their coarse meshes of k-points, the list's energies can be several meV off.", "Spins are opposed in 2/3 of the U–U pairs at 8.47 Å and in 1/3 at 8.85 Å. The spins form alternating (101) layers, 7.0 Å apart. With its spins parallel, the net moment is 2.00 μB per formula unit, which counts the spin outside the spheres too.", "This is the lowest state found from eight collinear starts. The list's distances and energies, per U, are from rougher runs with fewer k-points, on the structure relaxed from parallel spins. With the two compared states relaxed and with the full k-points, this state lies 3.1 meV per U below parallel spins. The order that is lowest in the list ends 4.4 meV per U above this one. The list leaves out further states, from +43 up. In the list, the states at −0.8, 0 and +13.9 are metals.", "The starting structure's symmetry leaves electrons in a partly filled degenerate level, which this order's lower symmetry splits. Parallel spins weren't found with the same distortion, so the small difference between the two may hold more than a coupling of the spins.", "Spin–orbit coupling, which the search of orders leaves out, splits an f shell's levels by itself, so the real crystal may gain nothing by distorting.", "In its magnetic order, a distortion strains the crystal by up to 0.3%, which is averaged out in the structure that is given.", "Its bands and formation energy have no values with spin–orbit coupling, since the further runs for that didn't find the crystal's gap again, even without the coupling.", "The sizes of their spin moments in μB with the coupling, and in brackets without it, are: U 2.01 (2.20).", "In r²SCAN+rVV10, a gap as narrow as this crystal's is often half the real one, or less."]}}